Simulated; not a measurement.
{"formula": "Zr6RhSb2", "space_group": "P-62m", "property": "electric field gradients and quadrupole couplings", "method": {"name": "r²SCAN", "program": "dft", "known_error": "In our tests on 74 crystals, 83 quadrupole couplings of various elements lay typically 10% from the measured ones, and within 25% four times in five, though small ones can be far off."}, "notes": ["The gradients are for atoms at rest. Vzz is the tensor's principal value of largest size. A coupling is the size of eQVzz/h, for the isotope's tabulated quadrupole moment Q (Stone, IAEA, INDC(NDS)-0833, 2021). A site's number counts its element's sites in the structure's order.", "Spin–orbit coupling is left out, which can move the gradients at and beside Sb. In our tests it moved some heavy elements' by next to nothing, and Bi's in Bi₂Se₃ by over half."], "caution": "Some of these results are doubtful; see the notes after them.", "structure": {"cell": {"a": 7.875, "c": 3.648}, "sites": [["Zr", "3f", 0.4065, 0, 0], ["Zr", "3g", 0.7517, 0, 0.5], ["Rh", "1a", 0, 0, 0], ["Sb", "2d", "1/3", "2/3", 0.5]], "relaxed_in": "r²SCAN", "starting_structure": "a calculated one from the Open Quantum Materials Database"}, "values": {"sites": {"Zr1": {"Vzz_1e21_V_per_m2": 5.43, "asymmetry": 0.55, "isotope": "91Zr", "quadrupole_coupling_size_MHz": 23.1, "highest_NQR_line_MHz": 6.59}, "Zr2": {"Vzz_1e21_V_per_m2": -4.76, "asymmetry": 0.29, "isotope": "91Zr", "quadrupole_coupling_size_MHz": 20.3, "highest_NQR_line_MHz": 5.98}, "Rh": {"Vzz_1e21_V_per_m2": 19.2, "asymmetry": 0.0}, "Sb": {"Vzz_1e21_V_per_m2": 0.7, "asymmetry": 0.0, "Vzz_axis": "along c", "isotope": "121Sb", "quadrupole_coupling_size_MHz": 9.18, "highest_NQR_line_MHz": 2.75}}}, "ground_state": {"method": "r²SCAN", "program": "dft", "energy_above_hull_meV_per_atom": 0, "magnetic_order": "none"}, "notes_on_the_results": {"notes": ["By Löwdin's projections, Sb's p orbital along the axis of Vzz holds 1.23 electrons, and the two across it 1.26 each on average. These counts move charge from anions to cations, so they compare only between sites with like neighbours, and to about 0.03 electron. In our tests an imbalance of under 0.2 electron followed the gradient poorly.", "At Zr1, Zr2 and Rh, a coarser mesh of k-points may change the gradient by up to a quarter, or by 0.04 × 10²¹ V/m² where it is small."]}, "run_times": {"this_property": ["r²SCAN single point with electric field gradients (9 atoms, 2,662 k-points): 21 s on 16 vCPUs (AMD EPYC).", "r²SCAN single point with electric field gradients (9 atoms, 1,088 k-points): 38 s on 4 vCPUs (AMD EPYC).", "r²SCAN single point (9 atoms, 686 k-points): 36 s on 4 vCPUs (AMD EPYC).", "Together these used 11 vCPU-minutes."]}}